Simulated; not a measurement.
{"material": "amorphous SiO₂/largely crystalline HfO₂ with an oxide layer of 75% Gd and 25% Zr", "family": "dipole layers between amorphous silica and largely crystalline hafnia", "design": {"dopant": "Zr", "codopant": "Gd", "share": 75}, "added_cations_1e14_per_cm2": {"Gd": 5.44, "Zr": 1.81}, "method": "Learned potentials made this structure. NEP89 quenched the two films, and PET-MAD relaxed them, and then, with every mass set to 25 u, melted the middle of the stack at 5000 K, held it at 3200 K for 4.5 ps, cooled it to 1400 K in 9 ps and then to 100 K, and relaxed it. r²SCAN in VASP at 420 eV (PAW, Γ point, dipole correction) then relaxed it for up to 12 steps, towards 0.12 eV/Å. Atoms tagged 0 stayed where the potentials put them, and those tagged 2 moved as one body. A threshold shift is the vacuum step of a blank, which is the same stack with a layer of HfO₂, less this stack's. The learned potential is poor for open 4f shells, so it melted Y in place of Gd, and only the DFT relaxation tells the two apart. There Gd is trivalent, with its 4f electrons held in the core, so their levels are left out of the gap. Our DFT code has no PAW file of Eu, Gd or Yb with 4f in the core, so VASP calculated these cells. The undoped ones are our DFT code's.", "check_against_measurements": "This method missed its check: for six elements, differences between mean shifts were 0.32 V off, where 0.25 was allowed and predicting no change gives 0.44. That supports a large change's direction, and not its size. The other quantities are unchecked. Measured with Gd alone, in other stacks: about −0.35 V from a cap of unknown dose, though +0.11 V without the gate's silicon overlayer (Caraveo-Frescas et al., Applied Physics Letters, 2012). No measured shift was compared for Zr.", "limits": "There is no silicon channel, gate metal or fixed charge, and the layer was put at the interface by hand. The potentials have no explicit long-range electrostatics. PET-MAD's energies favour large dipoles more than r²SCAN's do, so it probably exaggerates differences between layers. The slab's free faces can set its gap. The melt's height is fixed by an assumed volume for each oxide, which the added thickness mostly repeats.", "note": "This is one small glass. Its step scatters from glass to glass by 0.6 to 1.2 V, depending on the layer, so only the mean of many is a prediction. A state's shares are of its weight inside VASP's PAW spheres, and another division would give other shares.", "zero_of_the_shifts": "The blank only adds HfO₂ to HfO₂, which should shift nothing, yet its vacuum step lies 0.26 ± 0.05 V from that of the stack with no layer, for an unknown cause. So the zero of these shifts is unsure by about that much, and those from the blank were mostly more negative than the measured ones. This layer's mean shift is negative from the blank and positive from the stack with no layer, so the calculation doesn't show which way it moves a threshold.", "threshold_shift_of_all_cells_V": {"mean": -0.244, "standard_error": 0.07, "cells": 128, "mean_from_the_stack_with_no_layer": 0.021}, "r2SCAN": {"vacuum_step_hafnia_less_silica_eV": -2.311, "slab_gap_eV": 3.772, "highest_filled_state_shares": {"O": 0.94, "Si": 0.01, "Hf": 0.0, "Gd": 0.05, "Zr": 0.0}, "lowest_empty_state_shares": {"O": 0.13, "Si": 0.0, "Hf": 0.86, "Gd": 0.0, "Zr": 0.01}, "threshold_shift_V": 0.694, "largest_force_left_eV_per_angstrom": 0.592, "dopants": {"Gd": {"effective_coordination_number": 5.21, "oxygen_bond_angstrom": 2.294, "share_of_its_oxygens_on_Si": 0.29, "share_of_its_oxygens_on_Hf": 0.67}, "Zr": {"effective_coordination_number": 5.42, "oxygen_bond_angstrom": 2.075, "share_of_its_oxygens_on_Si": 0.09, "share_of_its_oxygens_on_Hf": 0.73}}, "Si_O_Si_bridges": 41, "oxygens_on_one_Si": 14, "O_O_bonds": 0}, "structure_from_the_learned_potentials": {"cell_angstrom": [10.5, 10.5, 29.0], "elements": "O O O O Si O Si O O O O O Si O O Si Si Si O Si Si O O O Si O Si O O Si O O O Si O O O O O Si Si O O Si O O O O O Si Si O O O O O O Si Si O Si O O O Si Si O O Si O O Si O O Hf Hf O O O O O O O O O Hf Hf O Hf O Hf Hf Hf Hf O O Hf O Hf O O O O O O O O Hf Hf O Hf Hf Hf O O O Hf O O O O O O Hf O Hf O O O O O O Hf Hf O O O Hf O O O O Hf Hf Gd Gd O O Zr O O O O O Gd O O Gd Zr O O O Gd O Gd", "tags": "101100001101111010111001000011101101111100010001011101000000111001010010112112121122211212111222212212111212222211222221211211111212212111122212111111111111111111111", "positions_angstrom": [[2.25, 7.636, 9.831], [8.443, 6.073, 7.688], [5.165, 5.038, 12.636], [5.658, 10.275, 11.977], [9.724, 2.888, 8.169], [2.887, 0.908, 7.873], [4.263, 3.494, 6.841], [10.034, 6.24, 5.678], [0.444, 9.27, 10.123], [2.537, 9.958, 11.382], [4.219, 4.968, 6.174], [8.836, 6.346, 10.26], [3.4, 1.83, 9.177], [3.467, 5.127, 10.319], [0.387, 7.056, 17.712], [7.697, 0.242, 5.699], [3.152, 3.688, 16.431], [8.454, 5.959, 6.054], [6.743, 1.854, 10.609], [1.157, 6.404, 12.976], [3.915, 5.643, 11.823], [3.634, 6.554, 8.036], [2.22, 6.694, 5.872], [2.692, 0.421, 13.897], [1.938, 1.7, 6.787], [7.77, 4.581, 5.464], [6.352, 8.117, 5.958], [4.83, 7.526, 5.814], [7.547, 4.18, 9.498], [5.919, 0.469, 10.533], [8.505, 3.332, 11.809], [3.028, 2.708, 6.085], [8.904, 8.768, 8.751], [8.693, 5.281, 9.073], [8.655, 2.882, 6.982], [9.126, 2.062, 9.46], [4.313, 7.149, 11.139], [0.833, 6.541, 14.536], [2.38, 2.146, 10.386], [7.979, 2.839, 10.377], [7.491, 9.409, 8.342], [9.236, 10.458, 5.255], [0.541, 7.594, 7.773], [1.698, 8.677, 10.937], [6.641, 9.567, 5.226], [3.904, 3.24, 8.434], [10.012, 4.357, 8.804], [6.723, 9.854, 9.674], [6.643, 8.289, 7.541], [3.483, 6.626, 9.651], [6.475, 5.426, 13.566], [5.94, 6.479, 14.706], [7.672, 0.173, 7.333], [10.346, 5.789, 12.266], [0.144, 10.117, 7.54], [0.609, 8.67, 5.371], [5.844, 3.1, 6.67], [0.024, 8.908, 8.621], [0.727, 7.261, 6.172], [7.322, 1.73, 5.146], [8.956, 6.585, 11.857], [2.681, 5.234, 16.397], [1.509, 7.896, 12.354], [1.306, 0.767, 5.615], [0.179, 10.134, 5.91], [5.158, 7.804, 15.242], [0.671, 2.4, 7.588], [7.593, 6.07, 12.61], [3.73, 6.478, 6.439], [7.495, 7.1, 5.412], [4.58, 0.885, 9.756], [7.357, 3.101, 6.053], [10.447, 1.89, 20.211], [3.397, 3.585, 18.124], [7.536, 7.186, 23.425], [1.838, 7.156, 16.097], [1.36, 9.155, 16.152], [8.684, 1.936, 23.853], [5.249, 10.318, 18.915], [9.01, 3.687, 22.04], [5.842, 2.14, 17.713], [2.49, 5.493, 19.737], [3.434, 5.432, 23.851], [1.036, 3.683, 21.847], [0.997, 8.935, 23.806], [6.967, 7.238, 19.736], [2.376, 0.418, 15.876], [8.685, 8.934, 23.853], [6.566, 3.777, 19.553], [6.285, 3.688, 21.841], [3.968, 8.998, 18.128], [4.08, 1.651, 18.644], [1.323, 7.272, 19.656], [7.536, 3.686, 23.427], [3.44, 8.94, 23.85], [6.244, 8.937, 23.794], [4.876, 8.938, 22.32], [4.561, 3.512, 15.665], [10.128, 8.936, 22.331], [3.439, 1.936, 23.849], [2.212, 2.404, 16.148], [3.755, 3.686, 22.032], [7.404, 1.857, 15.394], [5.058, 7.528, 19.221], [8.182, 7.363, 18.149], [3.76, 7.187, 22.04], [8.116, 3.594, 17.695], [4.875, 1.938, 22.32], [7.539, 0.185, 23.427], [0.995, 1.938, 23.808], [10.127, 1.937, 22.332], [2.289, 3.685, 23.43], [6.922, 0.377, 19.845], [0.134, 2.296, 13.572], [9.008, 7.189, 22.035], [6.239, 5.437, 23.797], [2.289, 7.186, 23.431], [6.286, 7.185, 21.839], [1.038, 7.189, 21.846], [5.261, 2.041, 20.225], [3.759, 0.189, 22.033], [5.088, 5.13, 20.213], [7.883, 2.18, 19.929], [2.294, 0.186, 23.432], [2.603, 8.904, 19.832], [1.464, 3.714, 19.785], [7.77, 5.333, 19.906], [2.907, 7.285, 17.892], [8.018, 0.284, 18.083], [0.992, 5.44, 23.799], [8.276, 9.396, 15.586], [8.682, 5.439, 23.85], [4.873, 5.436, 22.322], [6.475, 3.466, 16.267], [6.243, 1.939, 23.794], [7.49, 9.046, 20.24], [0.016, 5.535, 20.158], [4.148, 5.714, 18.538], [0.021, 8.901, 20.038], [9.012, 0.186, 22.041], [1.038, 0.185, 21.851], [6.287, 0.185, 21.84], [9.342, 2.025, 18.487], [10.123, 5.439, 22.326], [6.557, 0.075, 16.355], [7.752, 9.34, 13.377], [0.093, 0.467, 18.01], [5.725, 9.064, 14.36], [1.262, 0.133, 19.694], [0.216, 3.586, 18.246], [9.056, 8.116, 12.262], [2.567, 5.584, 12.738], [2.498, 1.951, 19.957], [4.24, 0.023, 16.374], [3.943, 9.357, 12.965], [7.161, 4.216, 14.395], [8.427, 0.711, 12.872], [9.479, 9.045, 17.36], [8.692, 2.427, 13.593], [5.847, 4.861, 17.796], [5.38, 8.17, 16.782], [3.553, 7.758, 14.872], [1.545, 1.405, 12.191], [2.677, 0.209, 18.138], [9.315, 5.449, 18.3]]}, "structure_after_r2SCAN": {"cell_angstrom": [10.5, 10.5, 29.0], "elements": "O O O O Si O Si O O O O O Si O O Si Si Si O Si Si O O O Si O Si O O Si O O O Si O O O O O Si Si O O Si O O O O O Si Si O O O O O O Si Si O Si O O O Si Si O O Si O O Si O O Hf Hf O O O O O O O O O Hf Hf O Hf O Hf Hf Hf Hf O O Hf O Hf O O O O O O O O Hf Hf O Hf Hf Hf O O O Hf O O O O O O Hf O Hf O O O O O O Hf Hf O O O Hf O O O O Hf Hf Gd Gd O O Zr O O O O O Gd O O Gd Zr O O O Gd O Gd", "tags": "101100001101111010111001000011101101111100010001011101000000111001010010112112121122211212111222212212111212222211222221211211111212212111122212111111111111111111111", "positions_angstrom": [[2.188, 7.354, 9.933], [8.443, 6.073, 7.688], [5.435, 5.046, 12.546], [5.834, 10.465, 11.991], [9.724, 2.888, 8.169], [2.887, 0.908, 7.873], [4.263, 3.494, 6.841], [10.034, 6.24, 5.678], [0.591, 9.241, 10.085], [2.797, 9.826, 11.235], [4.219, 4.968, 6.174], [9.022, 6.387, 10.198], [3.382, 1.837, 9.175], [3.653, 5.041, 10.325], [1.035, 7.013, 17.538], [7.697, 0.242, 5.699], [3.671, 3.666, 16.198], [8.454, 5.959, 6.054], [6.832, 1.938, 10.646], [1.374, 6.405, 12.949], [4.153, 5.646, 11.776], [3.634, 6.554, 8.036], [2.22, 6.694, 5.872], [2.752, 0.386, 13.785], [1.938, 1.7, 6.787], [7.77, 4.581, 5.464], [6.352, 8.117, 5.958], [4.83, 7.526, 5.814], [7.571, 4.243, 9.519], [5.974, 0.58, 10.504], [8.736, 3.386, 11.703], [3.028, 2.708, 6.085], [8.906, 8.8, 8.81], [8.733, 5.312, 9.062], [8.655, 2.882, 6.982], [9.13, 2.043, 9.427], [4.471, 7.128, 11.006], [1.089, 6.481, 14.53], [2.352, 2.077, 10.382], [8.059, 2.898, 10.341], [7.491, 9.409, 8.342], [9.236, 10.458, 5.255], [0.541, 7.594, 7.773], [1.833, 8.599, 10.908], [6.641, 9.567, 5.226], [3.904, 3.24, 8.434], [10.012, 4.357, 8.804], [6.733, 9.914, 9.665], [6.643, 8.289, 7.541], [3.538, 6.532, 9.644], [6.786, 5.382, 13.429], [6.324, 6.335, 14.66], [7.672, 0.173, 7.333], [10.566, 5.798, 12.218], [0.144, 10.117, 7.54], [0.609, 8.67, 5.371], [5.844, 3.1, 6.67], [0.024, 8.908, 8.621], [0.727, 7.261, 6.172], [7.322, 1.73, 5.146], [9.203, 6.608, 11.776], [3.099, 5.159, 16.119], [1.652, 7.94, 12.407], [1.306, 0.767, 5.615], [0.179, 10.134, 5.91], [5.655, 7.759, 15.007], [0.671, 2.4, 7.588], [7.833, 6.133, 12.501], [3.73, 6.478, 6.439], [7.495, 7.1, 5.412], [4.644, 0.99, 9.735], [7.357, 3.101, 6.053], [11.079, 1.814, 19.905], [3.977, 3.601, 17.898], [8.264, 7.177, 23.126], [2.377, 7.079, 15.879], [1.75, 9.052, 15.957], [9.411, 1.927, 23.553], [5.876, 10.307, 18.56], [9.738, 3.678, 21.74], [6.324, 1.984, 17.285], [3.187, 5.495, 19.506], [4.161, 5.423, 23.551], [1.764, 3.674, 21.548], [1.724, 8.926, 23.506], [7.621, 7.232, 19.428], [2.699, 0.351, 15.754], [9.413, 8.925, 23.554], [7.288, 3.794, 19.319], [7.012, 3.679, 21.541], [4.559, 8.976, 17.839], [4.673, 1.669, 18.421], [1.989, 7.243, 19.386], [8.264, 3.677, 23.127], [4.167, 8.93, 23.55], [6.971, 8.928, 23.495], [5.603, 8.929, 22.02], [5.085, 3.55, 15.434], [10.855, 8.927, 22.031], [4.166, 1.927, 23.549], [2.803, 2.332, 16.001], [4.483, 3.677, 21.732], [7.862, 1.773, 15.044], [5.71, 7.519, 18.936], [8.776, 7.348, 17.822], [4.487, 7.178, 21.74], [8.7, 3.506, 17.394], [5.603, 1.929, 22.02], [8.266, 0.176, 23.127], [1.722, 1.928, 23.508], [10.854, 1.928, 22.032], [3.016, 3.676, 23.13], [7.55, 0.365, 19.508], [0.528, 2.62, 13.609], [9.736, 7.18, 21.735], [6.966, 5.428, 23.498], [3.016, 7.177, 23.131], [7.013, 7.176, 21.539], [1.765, 7.18, 21.546], [5.95, 2.028, 19.915], [4.486, 0.18, 21.733], [5.818, 5.161, 19.954], [8.532, 2.152, 19.629], [3.021, 0.176, 23.132], [3.248, 8.88, 19.53], [2.133, 3.734, 19.49], [8.472, 5.339, 19.611], [3.562, 7.229, 17.609], [8.662, 0.287, 17.783], [1.719, 5.431, 23.499], [8.758, 9.405, 15.247], [9.409, 5.43, 23.55], [5.6, 5.426, 22.022], [6.986, 3.394, 16.014], [6.97, 1.93, 23.494], [8.117, 9.04, 19.912], [0.708, 5.493, 19.872], [4.817, 5.704, 18.318], [0.693, 8.907, 19.789], [9.739, 0.177, 21.741], [1.765, 0.176, 21.551], [7.014, 0.176, 21.541], [9.988, 2.0, 18.177], [10.85, 5.43, 22.026], [7.006, -0.01, 16.092], [8.179, 9.552, 13.054], [0.797, 0.512, 17.593], [6.209, 8.931, 14.042], [1.892, 0.114, 19.408], [0.844, 3.551, 17.992], [9.369, 8.15, 12.118], [2.825, 5.66, 12.723], [3.131, 1.956, 19.726], [4.572, -0.218, 15.949], [4.156, 9.399, 12.92], [7.57, 4.165, 14.162], [9.46, 0.759, 12.564], [10.064, 9.03, 16.952], [9.143, 2.513, 13.432], [6.456, 4.745, 17.579], [5.989, 8.196, 16.519], [4.026, 7.696, 14.714], [1.334, 1.206, 12.104], [3.336, 0.217, 17.903], [9.969, 5.426, 17.95]]}, "run_times": ["melt and quench of 2 cells with the learned potential PET-MAD, 64 runs (165 atoms): 2,067 to 12,737 s each on 4 vCPUs (AMD EPYC, Intel Xeon).", "r²SCAN relaxation in VASP, 128 runs (165 atoms): 1,001 to 4,158 s each on 16 vCPUs (AMD EPYC, Intel Xeon).", "HSE06 single point in VASP, 4 runs (165 atoms): 1,374 to 1,859 s each on 16 vCPUs (AMD EPYC, Intel Xeon)."]}